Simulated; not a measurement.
{"formula": "Cu6ZnSn", "space_group": "P-6m2", "property": "relaxed structure and formation energy", "method": {"name": "r²SCAN", "program": "dft", "known_error": "On alloys and other crystals with few anions or none in our tests, it missed measured formation enthalpies by 0.05 eV per atom and volumes by 1.5% on average. Its competing phases and elements may have used any of our builds. Put on one zero, their energies agreed within 0.13 meV per atom in nine of ten, but about one magnetic run in fifty ended in another state."}, "notes": ["A learned potential took the relaxation's first steps, and DFT finished it. No distortion of lower symmetry was looked for, except any that an order of spins or orbitals brings, so the crystal may be unstable against one.", "The values with spin–orbit coupling rest on a further run, with no atom moved. All the others leave it out.", "The hull is built from a list of measured and predicted phases of these elements, in the same method. Most of those were relaxed by a learned potential and then loosely by DFT, which in a few left the potential's cell as it was.", "In our tests the cohesive energies of 22 transition metals missed by 0.4 eV per atom on average, and a compound carries its elements' errors in proportion.", "The states at the Fermi level are averaged over about 0.1 eV.", "A label such as Cu1 counts that element's sites, in the structure's order.", "The formation energy is relative to fcc Cu, hcp Zn and grey Sn.", "Our list of phases has no other structure of this formula, so none was compared.", "r²SCAN puts grey tin, the reference for Sn, about 0.1 eV per atom too far below white tin, the metal (against the real difference in Mehl et al., arXiv:2010.07168). So a metal's formation energy can be about 0.1 eV too high for each Sn atom, as our fit to measured intermetallics also finds, with a wide scatter. That changes its energy above the hull only where elemental Sn is a competing phase."], "structure": {"cell": {"a": 5.293, "c": 4.274}, "sites": [["Cu", "3j", 0.5084, 0.4916, 0], ["Cu", "3k", 0.8323, 0.1677, 0.5], ["Zn", "1a", 0, 0, 0], ["Sn", "1d", "1/3", "2/3", 0.5]], "relaxed_in": "r²SCAN", "before_relaxation": {"source": "a calculated one from the Alexandria database", "space_group": "P-6m2", "cell": {"a": 5.38, "c": 4.307}, "sites": [["Cu", "3j", 0.5091, 0.4909, 0], ["Cu", "3k", 0.8325, 0.1675, 0.5], ["Zn", "1a", 0, 0, 0], ["Sn", "1d", "1/3", "2/3", 0.5]]}}, "values": {"formation_energy_eV_per_atom": -0.001, "energy_above_hull_meV_per_atom": 36, "cohesive_energy_eV_per_atom": 3.51, "band_gap_eV": 0.0, "states_at_fermi_level_per_eV_per_atom": 0.31, "unenhanced_sommerfeld_coefficient_mJ_per_K2_per_mol_of_atoms": 0.72, "density_g_per_cm3": 9.05, "volume_Å3_per_atom": 12.96, "magnetic_order": "none", "formation_energy_with_spin_orbit_eV_per_atom": -0.001, "band_gap_with_spin_orbit_eV": 0.0, "states_at_fermi_level_with_spin_orbit_per_eV_per_atom": 0.31, "dimensions_of_bonding": 3, "is_polar": false, "nearest_neighbours_Å": {"Cu–Cu": 2.51, "Cu–Zn": 2.63, "Cu–Sn": 2.65}, "neighbours": {"Cu1": "8 Cu (2 at 2.51, 4 at 2.60 and 2 at 2.78 Å), 2 Zn at 2.65 Å and 2 Sn at 2.67 Å [anticuboctahedron]", "Cu2": "8 Cu (4 at 2.60, 2 at 2.63 and 2 at 2.66 Å), 2 Zn at 2.63 Å and 2 Sn at 2.65 Å [anticuboctahedron]", "Zn": "12 Cu (6 at 2.63 and 6 at 2.65 Å) [anticuboctahedron]", "Sn": "12 Cu (6 at 2.65 and 6 at 2.67 Å) [anticuboctahedron]"}, "shortest_distances_of_other_pairs_Å": {"Zn–Sn": 3.73}, "lowest_mixture_of_other_formulas": [{"formula": "Cu3Zn", "space_group": "Pm-3m", "share_of_atoms": 0.5, "formation_energy_eV_per_atom": -0.076, "structure_is_by_analogy": true}, {"formula": "Cu", "share_of_atoms": 0.375}, {"formula": "Sn", "share_of_atoms": 0.125}], "energy_above_that_mixture_meV_per_atom": 36}, "notes_on_the_results": {"notes": ["No lower state came from starting with parallel spins."]}, "run_times": {"relaxation_and_ground_state": ["The learned potential PET-MAD, first guess at the structure, which DFT may not use (8 atoms): 17 s on 4 vCPUs (AMD EPYC).", "r²SCAN single point, 5 runs (8 atoms): from 13 s (392 k-points, light settings) to 28 s (1,200 k-points) on 4 vCPUs (Intel Xeon), summing to 1.7 min.", "r²SCAN relaxation (8 atoms, 441 k-points, 5 steps): 23 s on 4 vCPUs (Intel Xeon).", "r²SCAN relaxation (8 atoms, 1,200 k-points, 5 steps): 19 s on 16 vCPUs (Intel Xeon).", "r²SCAN single point with band energies (8 atoms, 576 k-points, bands at 182 k-points): 55 s on 4 vCPUs (Intel Xeon).", "r²SCAN single point with density of states (8 atoms, 252 k-points, 2,016-point k-mesh for the density of states): 47 s on 4 vCPUs (Intel Xeon).", "r²SCAN+SOC single point with density of states (8 atoms, 252 k-points, 2,016-point k-mesh for the density of states): 47 s on 16 vCPUs (Intel Xeon).", "Together these used 34 vCPU-minutes."]}}